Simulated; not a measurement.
{"what": "The passage of one Ta atom through monolayer 1H-WSe₂ with one Se vacancy in the upper face.", "series": ["Metals through monolayer 1H-WSe₂ with one Se vacancy in the upper face (the metal changes)", "Ta through openings in monolayer 1H-WSe₂ (the opening changes)", "Ta through sheets with one chalcogen vacancy in the upper face (the sheet changes)"], "method": "Plane-wave PAW DFT in our DFT code, with a smooth cutoff about 450 eV, Gaussian smearing of 0.01 eV, a dipole correction and a search for lower electronic states at each minimum and top. Structures, and every value that names no other method, are from r²SCAN+rVV10 on Γ alone, at its own lattice constant. The values of HSE06+rVV10, rev-vdW-DF2, RPBE are single points at those structures, and not their own minima or saddles. HSE06's rVV10 has our DFT code's own fitted damping. RPBE has no dispersion. Each value under energies includes the change that r²SCAN+rVV10 gave on a Γ-centred 3×3 k-mesh. The periodic cell is neutral, with one guest, and the sheet free-standing, with no substrate, metal film or field. Energies are static, with no zero-point or thermal terms, and with collinear spin and no spin–orbit coupling.", "search": "The learned potential PET-MAD-S 1.6 proposed the structures: it dropped the atom on up to ten spots of each face (or of one, where they're alike) and put it at 16 random places in the sheet, all within 2.5 Å of the defect's middle, and relaxed 14 ways through, of which 3 had their minima relaxed in DFT. The minima and tops given here were then relaxed in r²SCAN+rVV10, with every atom free and the cell fixed, the tops by a climbing elastic band. The atom was also dropped into the widest channel, and straight over the potential's best landing, in r²SCAN+rVV10 itself. The path is the lowest over all those hops, which may be joined through copies by symmetry. Hops that looked far lower than the highest weren't climbed. No path was tried on which the atom stays behind in place of one of the sheet's, so a lower route may exist.", "lab_check": "The barriers are unchecked, as we found no measured one for a metal's passage through a known opening. Against related measurements, mostly on supported sheets or bulk crystals, r²SCAN+rVV10 missed two of our marks. Taking a top under the free atom's energy plus 0.3 eV as passable, it gave 4 of 5 reported outcomes (3 of them inferred with DFT's help), but not the only one that was blocked, Au at bilayer silica. For K on graphene it gave a binding 46% (0.46 eV) stronger, and a height just over 7% lower, than those on graphite, against marks of 25% and 7%. It met our marks on 6 bond lengths in graphene's holes (1.2% off on average; 4 are EXAFS fits of N-doped carbon powders) and on adatoms' sites and magnetism (5 of 6 right, but not Co's site).", "known_errors": "The search can miss a lower path or minimum. A second one, with other random starts and twice the effort, moved 5 of 58 random cases' barriers by over 0.1 eV: one down by 0.4 eV (53%), and four up by 8 to 14%. Another learned potential led DFT to a barrier over 0.1 eV lower in 2 of 27 (by 4 to 5%), and to such a deeper minimum in 1 of 28 (by 7% of its binding). Cells about twice as large moved 10 barriers by 0.05 eV on average (1.5% of their mean, but 45% of the smallest), and their binding energies by up to 7%, though the cases that depend most on the k-mesh weren't among them. In 4 cases VASP, on the same structures, differed by up to 0.02 eV in the barrier (at most 8%) and up to 0.13 eV in the binding energy (29% of that one).", "definitions": "A minimum counts if the guest has pulled none of the sheet's atoms from its place and lies within 3.3 Å of the defect's axis, or else only where no other was found. A landing is the lowest such one that an atom dropped from that side relaxed into, which can lie within the sheet, or at which the proposed paths stopped at over 2.2 Å from the middle on that side, if the way from there has the same top. A barrier is the path's top over that landing, so it leaves out the energy to get away again afterwards. The binding energy is the free atom's and the empty sheet's, less that of the deepest minimum that counts, which needn't lie on the path. A height is over the sheet's middle plane, as that lies about the atom. The solid metal is bcc Ta.", "empty_sheet": {"cell": "W27Se53", "unstrained_lattice_constant_A": 3.299, "faces_are_alike": false, "widest_straight_channel_radius_to_the_nuclei_A": 1.81, "cell_moment_muB": {"r²SCAN+rVV10": 0.0, "HSE06+rVV10": 0.0, "rev-vdW-DF2": 0.0, "RPBE": 0.0}, "highest_filled_and_lowest_empty_level_from_the_upper_vacuum_eV": {"r²SCAN+rVV10": [-5.37, -4.03], "HSE06+rVV10": [-5.6, -3.85]}, "about": "This is the lowest form that was found from starts near the plain cut. One whose atoms have hopped to other sites could be lower.", "largest_move_as_the_opening_relaxed_A": 0.21}, "free_atom_moment_muB": {"r²SCAN+rVV10": 3.0, "HSE06+rVV10": 3.0, "rev-vdW-DF2": 3.0, "RPBE": 3.0}, "outcome": "On the way from below the atom meets a trap, out of which it has to climb about 2.6 eV in r²SCAN+rVV10, more than the barrier from that side. In r²SCAN+rVV10 the cell's moment is 1 μB at the upper landing and 3 at the top, so the barrier assumes that the spin changes freely on the way.", "energies": {"barrier_from_above_eV": {"r²SCAN+rVV10": 4.37, "HSE06+rVV10": 4.51, "rev-vdW-DF2": 4.68, "RPBE": 4.25}, "barrier_from_below_eV": {"r²SCAN+rVV10": 0.02, "HSE06+rVV10": 0.0, "rev-vdW-DF2": 0.01, "RPBE": 0.01}, "binding_energy_eV": {"r²SCAN+rVV10": 6.14, "HSE06+rVV10": 6.24, "rev-vdW-DF2": 6.06, "RPBE": 5.09}, "top_over_the_free_atom_eV": {"r²SCAN+rVV10": -1.76, "HSE06+rVV10": -1.73, "rev-vdW-DF2": -1.38, "RPBE": -0.84}, "deepest_minimum_over_the_solid_metal_eV": {"r²SCAN+rVV10": 2.17}, "top_over_the_solid_metal_eV": {"r²SCAN+rVV10": 6.54}, "deepest_minimum_over_an_adatom_on_the_perfect_sheet_eV": {"r²SCAN+rVV10": -4.15, "HSE06+rVV10": -4.39, "rev-vdW-DF2": -4.24, "RPBE": -3.9}, "top_over_an_adatom_on_the_perfect_sheet_eV": {"r²SCAN+rVV10": 0.22, "HSE06+rVV10": 0.12, "rev-vdW-DF2": 0.44, "RPBE": 0.35}}, "agreement": {"barrier_from_above": "The 4 functionals span 0.43 eV (10% of r²SCAN+rVV10's value), and agree on the sign.", "binding_energy": "The 4 functionals span 1.15 eV (19% of r²SCAN+rVV10's value), and agree on the sign.", "top_over_the_free_atom": "The 4 functionals span 0.92 eV (52% of r²SCAN+rVV10's value), and agree on the sign."}, "rates": {"about": "log₁₀ of the passages a second of an atom at the upper landing, by Arrhenius's law with an assumed, and not calculated, attempt frequency of 10¹³ per second. It leaves out getting away on the far side, and the atom's leaving by easier ways.", "at_100_C": {"r²SCAN+rVV10": -46.0, "HSE06+rVV10": -47.9, "rev-vdW-DF2": -50.2, "RPBE": -44.4, "spread_in_decades": 5.8}, "at_400_C": {"r²SCAN+rVV10": -19.7, "HSE06+rVV10": -20.8, "rev-vdW-DF2": -22.0, "RPBE": -18.8, "spread_in_decades": 3.2}}, "landing_from_above": {"height_A": 1.9, "nearest_neighbours_A": {"W": [2.58, 2.59, 2.78], "Se": [2.88, 2.88]}, "guest_hirshfeld_moment_muB": 0.67, "guest_bader_charge_e": 0.79, "largest_move_of_a_sheet_atom_A": 0.13, "cell_moment_muB": {"r²SCAN+rVV10": 1.0, "HSE06+rVV10": 1.0, "rev-vdW-DF2": 1.0, "RPBE": 1.0}, "highest_filled_and_lowest_empty_level_from_the_upper_vacuum_eV": {"r²SCAN+rVV10": [-4.07, -3.54], "HSE06+rVV10": [-4.29, -3.38]}}, "landing_from_below": {"height_A": -3.59, "nearest_neighbours_A": {"Se": [2.65, 2.66, 2.77]}, "guest_hirshfeld_moment_muB": 3.24, "guest_bader_charge_e": 0.72, "largest_move_of_a_sheet_atom_A": 0.1, "cell_moment_muB": {"r²SCAN+rVV10": 3.0, "HSE06+rVV10": 3.0, "rev-vdW-DF2": 3.0, "RPBE": 3.0}, "highest_filled_and_lowest_empty_level_from_the_upper_vacuum_eV": {"r²SCAN+rVV10": [-4.56, -4.01], "HSE06+rVV10": [-4.86, -3.78]}}, "top_of_the_path": {"height_A": -3.59, "nearest_neighbours_A": {"Se": [2.59, 2.59, 3.09]}, "guest_hirshfeld_moment_muB": 3.28, "guest_bader_charge_e": 0.71, "largest_move_of_a_sheet_atom_A": 0.1, "cell_moment_muB": {"r²SCAN+rVV10": 3.0, "HSE06+rVV10": 3.0, "rev-vdW-DF2": 3.0, "RPBE": 3.0}, "highest_filled_and_lowest_empty_level_from_the_upper_vacuum_eV": {"r²SCAN+rVV10": [-4.57, -4.02], "HSE06+rVV10": [-4.87, -3.8]}, "energy_of_bending_the_sheet_alone_eV": 0.17}, "path": {"about": "From above to below, in r²SCAN+rVV10, without the finer mesh. Energies count from the landing from above, and the images' include the smearing's entropy.", "steps": [{"minimum_eV": 0.0, "height_A": 1.9, "nearest_neighbours_A": {"W": [2.58, 2.59, 2.78], "Se": [2.88, 2.88]}}, {"hop": "climbed", "top_eV": 3.47, "images_height_A": [1.9, 1.49, 0.96, 0.34, -0.35, -1.24, -1.54, -1.97, -2.08], "images_eV": [0.0, 0.34, 1.68, 1.98, 2.61, 3.47, 3.03, 1.64, 1.11], "images_cell_moment_muB": [1.0, 1.0, 1.0, 1.0, 1.0, 1.0, 1.0, 1.0, 1.0]}, {"minimum_eV": 1.11, "height_A": -2.08, "nearest_neighbours_A": {"Se": [2.33, 2.67, 2.67], "W": [2.65, 2.65, 3.03]}}, {"hop": "climbed", "top_eV": 2.99, "images_height_A": [-2.08, -2.04, -1.96, -1.7, -1.75, -1.74, -1.9, -1.97, -2.02], "images_eV": [1.11, 1.46, 1.99, 2.89, 2.99, 2.5, 1.71, 1.05, 0.87], "images_cell_moment_muB": [1.0, 1.0, 1.0, 1.0, 1.0, 1.0, 1.0, 1.0, 1.0]}, {"minimum_eV": 0.87, "height_A": -2.02, "nearest_neighbours_A": {"Se": [2.32, 2.61, 2.68], "W": [2.66, 2.7, 3.21, 3.51]}}, {"hop": "climbed", "top_eV": 2.97, "images_height_A": [-2.02, -1.94, -1.75, -1.79, -1.74], "images_eV": [0.87, 1.33, 2.32, 2.97, 2.82], "images_cell_moment_muB": [1.0, 1.0, 1.0, 1.0, 1.0]}, {"minimum_eV": 2.82, "height_A": -1.74, "nearest_neighbours_A": {"Se": [2.41, 2.41, 2.71, 2.72], "W": [2.44, 2.94, 2.94]}}, {"hop": "climbed", "top_eV": 4.38, "images_height_A": [-1.74, -2.03, -3.1, -3.59, -3.59], "images_eV": [2.82, 3.74, 4.18, 4.38, 4.36], "images_cell_moment_muB": [1.0, 1.0, 3.0, 3.0, 3.0]}, {"minimum_eV": 4.36, "height_A": -3.59, "nearest_neighbours_A": {"Se": [2.65, 2.66, 2.77]}}], "crosses_this_far_from_the_axis_A": 1.1}, "structures": {"about": "Cartesian positions in Å, from r²SCAN+rVV10, of the guest and of 24 of the sheet's atoms about its way.", "cell": [[14.846, 8.572, 0.0], [-14.846, 8.572, 0.0], [0.0, 0.0, 17.0]], "empty": ["W 3.27 -1.89 -0.04", "W 1.53 0.88 -0.10", "Se 3.18 0.00 1.62", "Se 3.28 0.02 -1.70", "W -1.53 0.88 -0.10", "Se 0.00 0.00 -1.87", "W -3.29 3.78 0.00", "Se -1.59 2.75 1.62", "Se -1.66 2.83 -1.70", "W 0.00 3.77 -0.04", "Se 1.59 2.75 1.62", "Se 1.66 2.83 -1.70", "W -1.63 -4.74 0.00", "W -3.27 -1.89 -0.04", "Se -1.59 -2.75 1.62", "Se -1.62 -2.85 -1.70", "W 0.00 -1.77 -0.10", "Se 1.59 -2.75 1.62", "Se 1.62 -2.85 -1.70", "Se -4.90 -2.83 1.66", "Se -4.95 -2.86 -1.66", "W -4.92 0.96 0.00", "Se -3.18 0.00 1.62", "Se -3.28 0.02 -1.70"], "landing_from_above": ["Ta -0.31 -0.18 1.75", "W 3.31 -1.90 -0.03", "W 1.53 0.89 -0.04", "Se 3.21 0.00 1.65", "Se 3.29 0.01 -1.67", "W -1.63 0.93 -0.18", "Se -0.01 0.00 -1.87", "W -3.28 3.79 -0.01", "Se -1.58 2.77 1.61", "Se -1.63 2.93 -1.75", "W 0.01 3.81 -0.03", "Se 1.60 2.78 1.65", "Se 1.65 2.85 -1.68", "W -1.64 -4.73 -0.01", "W -3.33 -1.92 -0.05", "Se -1.62 -2.74 1.63", "Se -1.71 -2.89 -1.75", "W -0.01 -1.88 -0.17", "Se 1.61 -2.75 1.61", "Se 1.72 -2.88 -1.75", "Se -4.94 -2.85 1.66", "Se -5.00 -2.89 -1.68", "W -4.92 0.95 -0.01", "Se -3.19 -0.03 1.63", "Se -3.36 -0.03 -1.75"], "landing_from_below": ["Ta -1.89 -1.08 -3.66", "W 3.27 -1.90 -0.04", "W 1.49 0.86 -0.08", "Se 3.16 -0.01 1.62", "Se 3.28 0.02 -1.68", "W -1.51 0.98 -0.11", "Se -0.02 -0.01 -1.92", "W -3.29 3.79 0.00", "Se -1.59 2.78 1.64", "Se -1.67 2.88 -1.73", "W -0.01 3.79 -0.04", "Se 1.57 2.74 1.62", "Se 1.66 2.83 -1.68", "W -1.64 -4.77 -0.01", "W -3.28 -1.89 -0.01", "Se -1.55 -2.76 1.59", "Se -1.62 -2.84 -1.68", "W 0.09 -1.80 -0.12", "Se 1.61 -2.77 1.64", "Se 1.66 -2.88 -1.73", "Se -4.91 -2.83 1.68", "Se -4.95 -2.86 -1.66", "W -4.95 0.97 -0.01", "Se -3.17 0.04 1.59", "Se -3.27 0.02 -1.68"], "top_of_the_path": ["Ta -2.25 -1.30 -3.64", "W 3.28 -1.90 -0.04", "W 1.49 0.86 -0.08", "Se 3.16 -0.01 1.62", "Se 3.27 0.02 -1.68", "W -1.50 0.98 -0.11", "Se -0.03 -0.02 -1.92", "W -3.29 3.79 0.00", "Se -1.59 2.78 1.64", "Se -1.66 2.88 -1.73", "W -0.01 3.79 -0.04", "Se 1.58 2.74 1.62", "Se 1.66 2.82 -1.68", "W -1.64 -4.78 -0.01", "W -3.28 -1.89 0.00", "Se -1.55 -2.77 1.60", "Se -1.60 -2.85 -1.66", "W 0.09 -1.79 -0.11", "Se 1.62 -2.77 1.64", "Se 1.66 -2.88 -1.73", "Se -4.91 -2.83 1.68", "Se -4.94 -2.85 -1.67", "W -4.96 0.97 -0.01", "Se -3.17 0.04 1.60", "Se -3.27 0.03 -1.66"]}, "run_times": ["relaxation with r²SCAN+rVV10 in our DFT code (3 atoms): 8 s on 8 vCPUs (AMD EPYC).", "starting structures, relaxed by the learned potential PET-MAD-S 1.6 (80 atoms): 46 s on 4 vCPUs (AMD EPYC).", "r²SCAN+rVV10 relaxations in our DFT code, with searches for lower electronic states, 28 runs (80 to 81 atoms): 137 to 2,005 s each on 16 vCPUs (AMD EPYC).", "a search for resting places and paths, by the learned potential PET-MAD-S 1.6 (81 atoms): 1,181 s on 8 vCPUs (Intel Xeon).", "r²SCAN+rVV10 climbing elastic band in our DFT code, with a search for lower electronic states at its top, 10 runs (81 atoms): 1,212 to 2,939 s each on 16 vCPUs (AMD EPYC).", "single points in our DFT code, with searches for lower electronic states, by r²SCAN+rVV10, rev-vdW-DF2, RPBE, 5 runs (1 to 81 atoms): 84 to 770 s each on 16 vCPUs (AMD EPYC).", "HSE06+rVV10 single point in our DFT code, started from r²SCAN+rVV10's, with searches for lower electronic states, 4 runs (1 to 81 atoms): 16 to 42 s each on one H200.", "single points in our DFT code, with searches for lower electronic states, by r²SCAN+rVV10 (80 atoms): 120 s on 16 vCPUs (AMD EPYC).", "HSE06+rVV10 single point in our DFT code, started from r²SCAN+rVV10's, with searches for lower electronic states (80 atoms): 42 s on one H100.", "r²SCAN+rVV10 relaxation of the solid metal in our DFT code (1 atoms): 20 s on 8 vCPUs (AMD EPYC)."]}